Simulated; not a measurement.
{"formula": "Na3Fe5O9", "space_group": "C2/c", "property": "dielectric response", "method": {"name": "r²SCAN+U (U = 2.5 eV on Fe) finite displacements for the vibrations and the Born charges, by forces and Berry phases, and HSE06 perturbation theory for the electronic permittivity, at 0 K, in its magnetic order and averaged over that order's domains", "program": "dft", "known_error": "In our tests of this method on magnetic insulators in which HSE06 gave a value, most of them with a U, the electronic permittivity was typically 5% from the measured one (12 crystals, whose mean errors reached 10%), and the static one typically 7% (15, many measured at room temperature, whose mean errors reached 21%)."}, "notes": ["Perturbation theory here doesn't take r²SCAN with spin, so the electronic permittivity is HSE06's, on the same structure.", "The indices and the reflectance, at normal incidence, hold well below the gap and above the vibrations, and the polarisability is by Clausius and Mossotti's relation. A single permittivity is a mean over directions, and the single index and the reflectance follow from the mean electronic permittivity. The principal indices are listed lowest first, and the birefringence is their spread.", "Tensors have x along a and y in the plane of a and b, and a Born tensor is that of the atom at its site's listed position, with a row for each direction of the field. An element's sites are numbered in the structure's order.", "The listed frequencies are harmonic, at Γ and transverse, with each degenerate set given once. Stability away from Γ wasn't calculated.", "The remaining notes are on the crystal's structure and ground state.", "A non-collinear magnetic order, of which none was calculated, may be lower.", "In our tests on oxides, the gap in r²SCAN with a U missed measured ones by 0.5 eV on average, and was about as often too wide as too narrow.", "r²SCAN+U can choose the wrong magnetic order, or give one to a crystal that really has none."], "caution": "The crystal's structure or ground state is in some doubt; see the notes after the results.", "structure": {"cell": {"a": 13.425, "b": 12.045, "c": 5.313, "beta": 89.34}, "sites": [["Na", "4e", 0, 0.0941, 0.25], ["Na", "8f", 0.2371, 0.4216, 0.7331], ["Fe", "4e", 0, 0.5654, 0.25], ["Fe", "8f", 0.1162, 0.1784, 0.7175], ["Fe", "8f", 0.1401, 0.3391, 0.2176], ["O", "4e", 0, 0.9061, 0.25], ["O", "8f", 0.0828, 0.4483, 0.4292], ["O", "8f", 0.094, 0.3163, 0.8848], ["O", "8f", 0.1354, 0.2016, 0.3737], ["O", "8f", 0.2298, 0.1078, 0.8307]], "relaxed_in": "r²SCAN+U (U = 2.5 eV on Fe)", "starting_structure": "a measured one from the Crystallography Open Database"}, "values": {"static_permittivity": 9.94, "electronic_permittivity": 3.92, "ionic_permittivity": 6.01, "refractive_index": 1.98, "principal_refractive_indices": [1.892, 2.0, 2.048], "birefringence": 0.156, "reflectance_below_the_gap": 0.108, "electronic_polarisability_Å3_per_formula_unit": 25.3, "static_permittivity_tensor": [[10.0, 0, -0.4], [0, 7.57, 0], [-0.4, 0, 12.2]], "electronic_permittivity_tensor": [[4.15, 0, -0.08], [0, 3.58, 0], [-0.08, 0, 4.04]], "born_charges_e": [{"site": "Na1", "mean": 1.15, "tensor": [[0.98, 0, 0.01], [0, 1.33, 0], [0.03, 0, 1.13]]}, {"site": "Na2", "mean": 1.1, "tensor": [[1.05, -0.05, 0.01], [-0.15, 1.17, -0.02], [-0.03, 0.08, 1.08]]}, {"site": "Fe1", "mean": 3.74, "tensor": [[3.53, 0, 0.09], [0, 3.6, 0], [0.1, 0, 4.08]]}, {"site": "Fe2", "mean": 2.8, "tensor": [[3.41, -0.16, 0.03], [-0.36, 2.34, -0.13], [-0.25, 0.26, 2.65]]}, {"site": "Fe3", "mean": 2.82, "tensor": [[2.87, -0.04, -0.25], [-0.56, 2.45, 0.23], [0.06, -0.06, 3.14]]}, {"site": "O1", "mean": -2.03, "tensor": [[-3.1, 0, 0.22], [0, -1.88, 0], [0.38, 0, -1.11]]}, {"site": "O2", "mean": -2.29, "tensor": [[-2.02, 0.81, 0.61], [0.8, -2.28, -0.34], [0.41, -0.1, -2.55]]}, {"site": "O3", "mean": -2.09, "tensor": [[-1.6, 0.52, -0.54], [0.57, -2.03, -0.19], [-0.58, -0.47, -2.65]]}, {"site": "O4", "mean": -1.77, "tensor": [[-1.13, -0.06, 0.19], [0.07, -1.71, 0.52], [0.18, 0.67, -2.48]]}, {"site": "O5", "mean": -2.0, "tensor": [[-3.27, 0.21, -0.2], [0.78, -1.47, 0.25], [-0.04, 0.16, -1.25]]}], "infrared_active_frequencies_cm-1": [87, 97, 105, 111, 112, 143, 155, 162, 165, 176, 192, 198, 201, 209, 216, 221, 223, 233, 240, 250, 259, 268, 272, 284, 286, 292, 300, 322, 337, 357, 379, 432, 452, 458, 470, 475, 512, 519, 534, 558, 575, 596, 613, 621, 714, 719, 728, 730], "permittivity_that_each_adds": [0.7, 0.04, 0.0, 0.16, 0.01, 0.3, 0.09, 0.0, 0.02, 0.21, 0.09, 0.06, 0.06, 0.01, 0.18, 0.01, 0.08, 0.02, 0.03, 0.08, 0.07, 0.16, 0.03, 0.01, 0.12, 0.4, 0.18, 0.09, 0.0, 0.22, 0.3, 0.24, 0.25, 0.09, 0.17, 0.25, 0.04, 0.04, 0.28, 0.08, 0.08, 0.26, 0.0, 0.35, 0.04, 0.06, 0.02, 0.0], "other_optical_frequencies_cm-1": [90, 102, 104, 114, 120, 122, 131, 132, 141, 142, 174, 175, 186, 187, 198, 203, 207, 208, 221, 223, 231, 240, 242, 255, 263, 275, 291, 294, 316, 322, 340, 361, 378, 379, 411, 449, 463, 475, 492, 503, 524, 551, 589, 599, 611, 643, 644, 679, 681, 723, 741], "highest_polar_longitudinal_frequency_cm-1": 766}, "ground_state": {"method": "r²SCAN+U", "program": "dft", "energy_above_hull_meV_per_atom": 10, "magnetic_order": "antiferromagnetic"}, "notes_on_the_results": {"notes": ["Of the 6.01 that the ions add to the mean permittivity, 0.70 comes from the vibration at 87 cm⁻¹ (kinetic energy 86% Na). The polar vibrations' mean frequency, weighted by what each adds and taken over inverse squares, is 185 cm⁻¹.", "The lowest optical vibration's kinetic energy is 86% Na, and the highest one's 92% O.", "The structure's symmetry forbids piezoelectricity.", "For comparison, the crystal was relaxed again and calculated wholly in PBEsol, with a U of 3.5 eV on Fe. Its volume there is 0.4% smaller. Its gap on the k-mesh is then 2.00 eV. That gives a mean electronic permittivity of 4.98 and a static one of 11.4, with the lowest vibration at 85 cm⁻¹. That relaxation, and any run in PBEsol with phonons or Berry phases, count in this record's times, but not in its values.", "The remaining notes are on the crystal's structure and ground state.", "In its magnetic order, a distortion shifts atoms by up to 0.04 Å, which is averaged out in the structure that is given."]}, "run_times": {"this_property": ["r²SCAN+U finite-difference Γ-point phonons with their ground state (34 atoms, 40 k-points, spin-polarised): 52 min on 16 vCPUs (AMD EPYC).", "r²SCAN+U single point with Berry-phase polarisation, 103 runs (34 atoms, 96 k-points, spin-polarised): 62 s to 3.4 min each on 16 vCPUs, summing to 3.8 h.", "HSE06 single point (34 atoms, 12 k-points, spin-polarised): 3.2 min on 16 vCPUs (Intel Xeon).", "HSE06 DFPT permittivity and Born charges with their ground state (34 atoms, 12 k-points, further k-points of its own for the field's response, spin-polarised): 33 min on 32 vCPUs (Intel Xeon).", "PBEsol+U single point, 2 runs (34 atoms, spin-polarised): 39 s (90 k-points) and 45 s (24 k-points) on 16 vCPUs.", "PBEsol+U relaxation (34 atoms, 24 k-points, spin-polarised, 6 steps): 72 s on 16 vCPUs (Intel Xeon).", "PBEsol+U single point with band energies, 2 runs (34 atoms, 90 k-points, spin-polarised): 1.8 min (bands at 24 k-points) and 3.4 min (bands at 109 k-points) on 16 vCPUs (Intel Xeon).", "PBEsol+U DFPT Γ-point phonons, permittivity and Born charges with their ground state (34 atoms, 40 k-points, further k-points of its own for the field's response, spin-polarised): 62 min on 16 vCPUs (Intel Xeon).", "Together these used 112 vCPU-hours."]}}